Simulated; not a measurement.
{"formula": "SrZn2In2", "space_group": "I4/mmm", "property": "Bader charges", "method": {"name": "r²SCAN, with Bader's analysis of the density", "program": "our DFT code", "known_error": "In our tests on over 100 crystals, our DFT code's and VASP's mean charges of an element differed by 0.01 e in the median, and by about 0.3 e at most, in perchlorates, where our DFT code's match a calculation with all the electrons."}, "notes": ["A Bader charge is not an oxidation state: in a salt it's usually smaller, and in an alloy it also counts how the atoms share the space.", "Our own script averages the atoms' charges, and gives any maximum of the density on a bond between two like atoms of a non-metal or metalloid to those atoms.", "Electrons between the atoms, as in an electride, count as an atom's unless the density has a maximum there."], "structure": {"cell": {"a": 4.503, "c": 11.62}, "sites": [["Sr", "2a", 0, 0, 0], ["Zn", "4e", 0, 0, 0.3942], ["In", "4d", 0, 0.5, 0.25]], "relaxed_in": "r²SCAN", "starting_structure": "a calculated one from the Open Quantum Materials Database"}, "values": {"mean_charges_e": {"Sr": 1.38, "Zn": -0.44, "In": -0.25}, "mean_basin_volumes_Å3": {"Sr": 20.4, "Zn": 21.9, "In": 26.8}}, "ground_state": {"method": "r²SCAN", "program": "our DFT code", "energy_above_hull_meV_per_atom": 24, "magnetic_order": "none"}, "run_times": {"this_property": ["Our DFT code, r²SCAN single point with Bader charges (5 atoms, 864 k-points): 16 s on 4 vCPUs (AMD EPYC)."]}}